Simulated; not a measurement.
{"formula": "Pb2O3", "space_group": "R-3", "property": "surface energy and band edges", "of": {"face": "(0 1 -1 8)", "termination": "Pb, with half a plane of O at 0.94 Å, half a plane of O at 1.72 Å, Pb at 2.14 Å, half a plane of O at 2.33 Å, Pb at 2.69 Å, half a plane of O at 3.08 Å, Pb at 3.48 Å, 2 O at 3.85 Å and Pb at 4.29 Å beneath it as cut"}, "method": {"name": "r²SCAN on a slab, with HSE06 for the band edges that are marked so", "program": "dft", "known_error": "In our tests on ten faces, ionisation energies were on average 0.4 eV off in HSE06 and 0.8 in r²SCAN, and up to 1.1 and 1.7 too low (MgO), and seven faces' affinities 0.3 and 0.4 eV off on average, and up to 0.9 and 1.2; the surface energy is untested."}, "notes": ["Layers, chains or molecules can stay where the learned potential left them, with forces under the limit, so the outer atoms' moves are unsure.", "The cut isn't flat, but goes round some atoms.", "The cut breaks 4.8 Pb–O (2.19 to 2.28 Å) bonds per nm², for the two new faces together.", "The slab is bare and stoichiometric. A learned potential (PET-OMat) chose its cut and starting positions, from which r²SCAN relaxed it, with its middle held. A reconstruction may have been missed.", "The remaining notes are on the crystal's structure and ground state.", "The gap in r²SCAN is typically 20 to 30% too narrow, by our tests."], "caution": "Some of these results are doubtful; see the notes after them.", "values": {"surface_energy_J_per_m2": 0.32, "ionisation_energy_eV": 5.78, "electron_affinity_eV": 3.74, "ionisation_energy_hse06_eV": 6.14, "electron_affinity_hse06_eV": 3.5, "gap_at_face_eV": 2.04, "tensile_surface_stress_averaged_over_directions_N_per_m": 0.0, "outer_atoms_move_out_from_slab_middle_A": {"Pb": -2.58}}, "structure": {"cell": {"a": 5.693, "c": 19.052}, "sites": [["Pb", "6c", 0, 0, 0.1173], ["Pb", "6c", 0, 0, 0.3356], ["O", "18f", 0.0042, 0.3578, 0.938]], "relaxed_in": "r²SCAN", "starting_structure": "a calculated one from the Open Quantum Materials Database", "slab": {"atoms": 90, "thickness_A": 19.3, "surface_cell": {"a": 5.69, "b": 14.6, "gamma": 90.0}}}, "ground_state": {"method": "r²SCAN", "program": "dft", "energy_above_hull_meV_per_atom": 30, "magnetic_order": "none"}, "notes_on_the_results": {"notes": ["Relaxing forms new Pb–O bonds of 2.26 Å in place of severed ones.", "It moves Pb atoms by up to 2.9 Å, so the values are of a face that has rearranged, and may no longer end as it was cut.", "The values leave out spin–orbit coupling, which takes the crystal's gap from 2.04 to 1.98 eV, and can move both band edges.", "Another cut of this face gives 0.41 J/m².", "The remaining notes are on the crystal's structure and ground state.", "Another structure of this formula, one from the Materials Project in space group P2_1/c, lies 21 meV per atom below the crystal."]}, "run_times": {"this_property": ["The learned potential PET-OMat, first guess at the structure, which DFT may not use (10 atoms): 9 s on 4 vCPUs (AMD EPYC).", "The learned potential PET-OMat, screening and relaxations of candidate slabs, 2 runs (at most 128 atoms): 1.7 min (1 face) and 6.7 min (14 faces) on 16 vCPUs (AMD EPYC).", "r²SCAN relaxation in a fixed cell, 6 runs (cell with vacuum): from 10 s (30 atoms, 9 k-points, 6 steps) to 4.9 min (90 atoms, 6 k-points, 10 steps) on 16 vCPUs, summing to 9.5 min.", "r²SCAN single point, 4 runs: from 7 s (10 atoms, 4×4×4 k-mesh) to 27 s (30 atoms, 9 k-points, cell with vacuum) on 4 vCPUs (Intel Xeon), summing to 71 s.", "r²SCAN single point, 7 runs (cell with vacuum): from 14 s (40 atoms, 16 k-points) to 2.0 min (90 atoms, 8 k-points) on 16 vCPUs, summing to 4.5 min.", "r²SCAN single point with band energies, 3 runs (cell with vacuum): from 26 s (40 atoms, 16 k-points, bands at 14 k-points) to 4.5 min (90 atoms, 8 k-points, bands at 22 k-points) on 16 vCPUs (Intel Xeon), summing to 8.0 min.", "r²SCAN single point with band energies, 2 runs (10 atoms, bands at 1 k-point): 5 s (50 k-points) and 6 s (4×4×4 k-mesh) on 4 vCPUs (Intel Xeon).", "HSE06 single point with band energies (10 atoms, 4×4×4 k-mesh, bands at 4 k-points): 17 s on 16 vCPUs (AMD EPYC).", "HSE06 single point, 3 runs (cell with vacuum): from 41 s (30 atoms, 9 k-points) to 4.0 min (60 atoms, 3 k-points) on 16 vCPUs, summing to 5.9 min.", "Together these used 9.8 vCPU-hours.", "These runs were for 3 cuts of its faces together."]}}